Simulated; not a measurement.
{"material": "amorphous Ge₂₈Sb₁₉Se₂₇Te₂₆", "family": "infrared chalcogenide glasses", "design": {"base": "Ge", "second": "Te", "second_percent": 26, "third": "Sb", "third_percent": 19, "fourth": "Se", "fourth_percent": 27}, "nominal_atomic_percent": {"Ge": 28.0, "Sb": 19.0, "Se": 27.0, "Te": 26.0}, "method": "One cell of this glass, which learned potentials quenched from the melt and DFT then relaxed. One cell's values scatter about the glass's. The melts were cooled under a load, which was chosen to bring six trial glasses near their measured densities. So fast a quench leaves more disorder than a real glass has, and the composition may really crystallise or unmix. VASP then calculated the cells in r²SCAN+rVV10 at one k-point, without spin. A cell counts as relaxed if no force is over 0.15 eV/Å. A learned potential proposes how the ions follow a strain or a field, and directions in which it slides are pinned. That can leave one cell's modulus a fifth too high. The moduli are Voigt's averages, an upper bound. Neighbours are counted within 0.4 Å of the sum of their covalent radii but not across four-membered rings, and their means are over the atoms. The mean bond length averages each kind of bond's median. The formation energy is from the elements' crystals and molecules, whose runs had their own cutoff and k-meshes, with no correction. The electrons' responses are plain r²SCAN's. The spectrum is of independent electrons on a finer mesh, with the empty bands raised by HSE06's shift. Tauc's line is fitted where α is 100,000 to 400,000 per cm. The index is at 1550 nm, from that spectrum alone. The index leaves out the defects' absorption, below the Tauc gap or under 0.25 eV in r²SCAN. A nearly gapless cell's index can be a fifth from the others'.", "check_against_measurements": {"summary": "Against measurements on chalcogenide films and glasses, this method's mean error, and its root-mean-square error in a change, were: density 3% low and 4% (32 cases, and 1 with no value); Young's modulus 14% low and 20% (32 cases); index 7% high and 11% (18 cases); dielectric constant κ 4% high and 24% (8 cases, and 2 with no value); Tauc gap 22% low and 29% (27 cases). Over amorphous materials of all sorts, they were 1% high and 2% for 50 bond lengths, and 1% high and 13% for 53 coordination numbers. Between like materials the Tauc gap did no better than predicting no change. There were too few cases to judge dielectric constant κ. No formation energy or thermal conductivity was compared.", "properties": {"density": {"bar": "met", "least_change_taken_as_resolved": "10%"}, "Young's modulus": {"bar": "missed, with an error in a change of 20%, against a bar of 13% and 44% for predicting no change", "least_change_taken_as_resolved": "22%"}, "refractive index": {"bar": "missed, with an error in a change of 11%, against a bar of 3.5% and 22% for predicting no change", "least_change_taken_as_resolved": "13%"}, "mean bond length": {"bar": "missed, with an error in a change of 2.7% among films, against a bar of 2% and 22% for predicting no change", "least_change_taken_as_resolved": "4%"}, "mean coordination number": {"bar": "missed, with an error in a change of 13% (15% among films), against a bar of 10% and 69% for predicting no change", "least_change_taken_as_resolved": "17%"}}, "failed": {"Tauc gap, between like materials": "an error in a change of 29%, against a bar of 9% and 24% for predicting no change"}}, "atoms_in_the_cell": {"Ge": 27, "Sb": 18, "Se": 26, "Te": 25}, "density_g_per_cm3": 5.466, "youngs_modulus_gpa": 28.341, "mean_coordination": 2.854, "mean_bond_length_angstrom": 2.685, "formation_energy_ev_per_atom": -0.053, "refractive_index": 4.681, "tauc_gap_ev": 0.561, "bulk_modulus_gpa": 20.876, "shear_modulus_gpa": 11.125, "hse06_gap_between_levels_at_gamma_ev": 0.548, "failures": ["It gave no response to a field. Its gap in r²SCAN is under 0.25 eV, which is too narrow for a finite field."], "structure_from_the_learned_potential": {"cubic_cell_side_angstrom": 14.11, "positions_angstrom": {"Ge": [[13.358, 10.905, 12.521], [11.138, 2.616, 12.636], [7.712, 1.445, 13.879], [2.395, 2.986, 3.952], [3.557, 6.163, 6.098], [5.993, 9.085, 10.376], [0.985, 4.466, 13.251], [10.097, 10.565, 2.505], [11.365, 8.397, 2.905], [7.587, 12.737, 3.076], [7.767, 4.488, 10.501], [8.057, 9.285, 13.775], [2.374, 9.265, 4.242], [3.013, 11.043, 14.042], [11.99, 13.552, 9.679], [3.759, 11.353, 3.772], [2.45, 5.108, 1.042], [13.516, 0.686, 4.563], [3.753, 11.739, 11.694], [12.036, 7.448, 13.784], [13.139, 3.397, 6.885], [7.574, 7.12, 10.726], [11.368, 8.512, 5.44], [10.018, 13.274, 12.41], [5.723, 0.56, 9.523], [8.051, 6.974, 2.893], [12.793, 3.874, 2.452]], "Sb": [[9.564, 11.19, 10.68], [1.779, 2.809, 9.783], [2.223, 7.69, 8.202], [4.524, 3.081, 12.602], [4.596, 0.451, 5.493], [11.246, 12.33, 5.415], [5.835, 8.922, 6.519], [6.891, 3.822, 6.561], [11.43, 7.033, 8.018], [12.452, 5.467, 10.29], [4.155, 7.116, 0.554], [11.114, 0.15, 1.617], [3.578, 0.083, 1.35], [1.416, 5.607, 10.863], [10.221, 5.12, 4.944], [13.699, 9.069, 8.429], [8.174, 3.253, 4.014], [1.34, 11.923, 8.538]], "Se": [[7.574, 7.096, 13.165], [3.211, 9.685, 6.687], [9.648, 10.266, 5.41], [4.773, 11.743, 1.531], [7.017, 4.03, 12.889], [13.373, 9.865, 5.927], [12.904, 4.58, 14.108], [3.854, 3.236, 1.377], [13.76, 1.599, 2.218], [12.172, 13.88, 13.263], [10.199, 6.477, 1.996], [13.575, 13.503, 7.766], [9.504, 8.264, 9.896], [13.58, 5.716, 6.747], [13.354, 8.138, 1.681], [12.175, 11.066, 10.281], [1.326, 12.5, 0.624], [0.927, 2.197, 5.973], [5.437, 6.661, 7.705], [2.278, 8.887, 0.712], [2.459, 13.317, 4.143], [8.438, 7.157, 5.206], [8.769, 13.139, 0.384], [9.362, 13.926, 4.327], [6.516, 10.473, 8.542], [4.006, 3.806, 5.736]], "Te": [[1.179, 12.592, 11.293], [9.905, 2.806, 0.963], [7.081, 9.261, 2.105], [4.082, 5.995, 11.914], [9.664, 12.926, 8.407], [5.033, 0.09, 12.904], [1.42, 1.996, 12.471], [4.826, 3.136, 9.68], [11.34, 2.131, 5.536], [4.353, 7.471, 3.865], [12.547, 11.731, 2.87], [6.617, 10.874, 12.27], [1.064, 5.268, 3.273], [8.914, 1.318, 11.374], [6.599, 4.924, 2.414], [7.137, 1.079, 7.169], [5.895, 11.999, 5.273], [12.75, 2.751, 9.425], [6.133, 0.971, 2.757], [10.174, 5.124, 11.877], [10.573, 9.994, 13.812], [3.351, 9.128, 10.639], [9.55, 4.514, 7.691], [13.885, 8.253, 11.841], [3.376, 14.06, 8.176]]}}, "structure_relaxed_by_dft": {"cubic_cell_side_angstrom": 14.186, "positions_angstrom": {"Ge": [[13.468, 11.012, 12.512], [11.339, 2.623, 12.746], [7.838, 1.493, 13.829], [2.426, 3.012, 3.932], [3.533, 6.237, 6.073], [6.241, 9.22, 10.609], [1.015, 4.445, 13.377], [10.236, 10.609, 2.531], [11.402, 8.399, 3.015], [7.673, 12.719, 3.068], [7.876, 4.324, 10.649], [8.237, 9.292, 13.934], [2.324, 9.411, 4.367], [2.974, 10.989, 0.03], [12.1, 13.595, 9.754], [3.753, 11.45, 3.757], [2.54, 5.064, 1.046], [13.589, 0.688, 4.523], [3.714, 11.551, 11.893], [12.201, 7.548, 13.962], [13.168, 3.35, 6.767], [7.672, 7.082, 10.798], [11.272, 8.567, 5.549], [10.195, 13.361, 12.493], [5.676, 0.499, 9.402], [8.056, 7.053, 3.003], [12.865, 3.874, 2.479]], "Sb": [[9.721, 11.278, 10.685], [1.82, 2.903, 9.872], [1.306, 6.362, 7.684], [4.539, 3.04, 12.642], [4.741, 0.51, 5.388], [11.312, 12.409, 5.445], [5.586, 9.11, 6.765], [6.891, 4.046, 6.62], [11.373, 7.178, 8.252], [12.548, 5.482, 10.34], [4.219, 7.153, 0.645], [11.214, 0.169, 1.629], [3.618, 0.043, 1.311], [1.432, 5.656, 11.009], [10.136, 5.182, 5.046], [13.969, 8.851, 8.398], [8.112, 3.343, 4.066], [1.431, 12.15, 8.47]], "Se": [[7.74, 7.12, 13.263], [3.08, 9.892, 6.738], [9.638, 10.391, 5.356], [4.822, 11.807, 1.467], [7.017, 3.994, 13.003], [13.338, 9.821, 6.049], [13.024, 4.661, 0.075], [4.017, 3.237, 1.399], [13.864, 1.608, 2.171], [12.332, 13.988, 13.398], [10.22, 6.521, 2.116], [13.665, 13.738, 7.836], [9.665, 8.338, 9.921], [13.365, 5.721, 6.288], [13.443, 8.176, 1.888], [12.318, 11.046, 10.21], [1.314, 12.529, 0.587], [0.929, 2.234, 5.913], [4.994, 6.819, 7.958], [2.284, 8.884, 0.918], [2.53, 13.499, 3.999], [8.304, 7.15, 5.361], [8.903, 13.229, 0.369], [9.459, 13.967, 4.275], [6.455, 10.647, 8.731], [4.094, 3.951, 5.575]], "Te": [[1.298, 12.632, 11.331], [10.02, 2.833, 0.94], [7.179, 9.363, 2.185], [4.146, 6.278, 11.959], [9.676, 13.062, 8.519], [5.058, 0.18, 12.779], [1.352, 1.977, 12.54], [4.864, 3.118, 9.73], [11.333, 2.101, 5.48], [4.329, 7.619, 3.949], [12.657, 11.804, 2.949], [6.814, 10.979, 12.539], [1.095, 5.273, 3.246], [9.106, 1.357, 11.387], [6.622, 5.024, 2.361], [7.16, 1.237, 7.102], [5.922, 12.097, 5.29], [12.807, 2.829, 9.346], [6.209, 0.888, 2.664], [10.291, 5.134, 11.953], [10.742, 10.064, 13.932], [3.611, 9.075, 10.814], [9.537, 4.551, 7.796], [14.12, 8.38, 12.139], [3.25, 0.156, 8.071]]}}, "run_times": ["melt and quench on a learned NEP in LAMMPS, and an anneal on PET-MAD-S 1.6, 6 runs (96 to 104 atoms): 789 to 1,044 s each on 4 vCPUs (AMD EPYC).", "r²SCAN+rVV10 relaxation in VASP, 6 runs (96 to 104 atoms): 746 to 2,915 s each on 16 vCPUs (AMD EPYC, Intel Xeon).", "r²SCAN response to a field in VASP, 3 runs (96 to 104 atoms): 1,631 to 5,973 s each on 16 vCPUs (AMD EPYC, Intel Xeon).", "r²SCAN+rVV10 force constants in VASP, 2 runs (96 to 104 atoms): 694 to 702 s each on 16 vCPUs (AMD EPYC, Intel Xeon).", "r²SCAN+rVV10 elastic constants in VASP, 6 runs (96 to 104 atoms): 692 to 1,497 s each on 16 vCPUs (AMD EPYC, Intel Xeon).", "HSE06 levels in VASP, 4 runs (96 to 104 atoms): 147 to 268 s each on 16 vCPUs (AMD EPYC, Intel Xeon).", "r²SCAN optical spectrum in VASP, 4 runs (96 to 104 atoms): 448 to 1,194 s each on 16 vCPUs (AMD EPYC, Intel Xeon).", "r²SCAN response to a field in VASP, with no result: 57 s on 16 vCPUs (Intel Xeon)."]}